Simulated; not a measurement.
{"material": "amorphous SiO₂/largely crystalline HfO₂ with an oxide layer of 50% Sr and 50% V", "family": "dipole layers between amorphous silica and largely crystalline hafnia", "design": {"dopant": "V", "codopant": "Sr", "share": 50}, "added_cations_1e14_per_cm2": {"Sr": 3.63, "V": 3.63}, "method": "Learned potentials made this structure. NEP89 quenched the two films, and PET-MAD relaxed them, and then, with every mass set to 25 u, melted the middle of the stack at 5000 K, held it at 3200 K for 4.5 ps, cooled it to 1400 K in 9 ps and then to 100 K, and relaxed it. r²SCAN at 500 eV (PAW, Γ point, dipole correction) then relaxed it for up to 12 steps, towards 0.12 eV/Å. Atoms tagged 0 stayed where the potentials put them, and those tagged 2 moved as one body. The undoped stacks' and crystalline oxides' values were calculated beforehand in the DFT code, with the same PAW files. A threshold shift is the vacuum step of a blank, which is the same stack with a layer of HfO₂, less this stack's.", "check_against_measurements": "This method missed its check: for six elements, differences between mean shifts were 0.32 V off, where 0.25 was allowed and predicting no change gives 0.44. That supports a large change's direction, and not its size. The other quantities are unchecked. Measured with Sr alone, in other stacks: the most negative of five caps of unknown dose (Kirsch et al., Applied Physics Letters, 2008), whose shifts were 0.25 to 0.6 V in size (Sivasubramani et al., VLSI Symposium 2007). No measured shift was compared for V.", "limits": "There is no silicon channel, gate metal or fixed charge, and the layer was put at the interface by hand. The potentials have no explicit long-range electrostatics. PET-MAD's energies favour large dipoles more than r²SCAN's do, so it probably exaggerates differences between layers. The slab's free faces can set its gap. The melt's height is fixed by an assumed volume for each oxide, which the added thickness mostly repeats.", "note": "This is one small glass. Its step scatters from glass to glass by 0.6 to 1.2 V, depending on the layer, so only the mean of many is a prediction. A state's shares are as the DFT code divides it among the atoms, and another division would give other shares.", "zero_of_the_shifts": "The blank only adds HfO₂ to HfO₂, which should shift nothing, yet its vacuum step lies 0.26 ± 0.05 V from that of the stack with no layer, for an unknown cause. So the zero of these shifts is unsure by about that much, and those from the blank were mostly more negative than the measured ones.", "threshold_shift_of_all_cells_V": {"mean": -0.648, "standard_error": 0.08, "cells": 126, "mean_from_the_stack_with_no_layer": -0.387}, "r2SCAN": {"vacuum_step_hafnia_less_silica_eV": -1.646, "slab_gap_eV": 1.958, "highest_filled_state_shares": {"Si": 0.04, "O": 0.94, "Hf": 0.0, "Sr": 0.01, "V": 0.01}, "lowest_empty_state_shares": {"Si": 0.0, "O": 0.24, "Hf": 0.04, "Sr": 0.0, "V": 0.72}, "threshold_shift_V": 0.137, "largest_force_left_eV_per_angstrom": 0.117, "dopants": {"Sr": {"effective_coordination_number": 5.67, "oxygen_bond_angstrom": 2.538, "share_of_its_oxygens_on_Si": 0.3, "share_of_its_oxygens_on_Hf": 0.55}, "V": {"effective_coordination_number": 4.01, "oxygen_bond_angstrom": 1.747, "share_of_its_oxygens_on_Si": 0.17, "share_of_its_oxygens_on_Hf": 0.61}}, "Si_O_Si_bridges": 44, "oxygens_on_one_Si": 8, "O_O_bonds": 0}, "structure_from_the_learned_potentials": {"cell_angstrom": [10.5, 10.5, 30.0], "elements": "Si O O O O O O Si O Si O O Si O Si Si O O O O O O O Si O Si Si Si O Si O O Si O Si O O O Si Si O O O O O O Si Si O O O O O O Si Si O O O O O Si Si O O O O Si O Si O Si O Hf Hf O Hf Hf Hf O O Hf Hf O O Hf Hf O Hf O O O O O O O Hf O Hf Hf O O O Hf O O O O O O Hf O O Hf O O O Hf O O O Hf O O O Hf O Hf O O O O O O O Hf Hf O Hf Hf O O O O O O Sr Sr V O V O O O O O O O Sr O O O O Sr V V", "tags": "0001010101010001011001101010100111000001011010011110001100101100101111101222212122212212112121222111122122112211111112222221122111212121122121111111111111111111111111", "positions_angstrom": [[4.192, 7.309, 6.509], [10.113, 2.678, 7.185], [5.676, 0.878, 5.387], [4.274, 4.115, 12.181], [7.445, 2.252, 6.892], [2.854, 7.026, 19.078], [2.158, 2.069, 6.663], [5.082, 8.664, 12.016], [2.629, 6.923, 6.281], [1.18, 1.895, 14.244], [1.363, 6.406, 8.609], [2.308, 5.146, 10.667], [7.486, 5.762, 8.843], [6.693, 7.176, 8.73], [5.198, 10.013, 6.206], [8.202, 0.359, 10.046], [8.448, 8.192, 6.642], [7.723, 5.294, 10.36], [7.136, 5.824, 14.598], [10.499, 6.681, 6.242], [5.989, 3.708, 5.519], [0.396, 2.964, 15.144], [3.518, 9.084, 12.179], [3.377, 1.341, 7.459], [0.645, 1.231, 10.327], [1.363, 6.176, 6.982], [0.144, 0.565, 11.7], [5.959, 2.256, 6.269], [5.899, 9.83, 12.74], [1.162, 3.162, 7.345], [6.44, 9.789, 7.227], [1.321, 5.399, 14.001], [1.199, 6.237, 10.206], [9.18, 0.041, 11.312], [8.837, 1.728, 7.489], [5.156, 6.067, 6.149], [8.263, 9.516, 9.045], [6.666, 4.734, 7.889], [5.213, 7.354, 9.347], [8.884, 5.449, 11.544], [4.788, 8.552, 5.603], [2.683, 2.425, 11.191], [4.724, 6.043, 10.228], [4.737, 2.256, 7.369], [6.853, 0.819, 10.846], [1.644, 3.34, 8.9], [6.424, 5.077, 6.295], [6.293, 0.86, 12.399], [7.119, 1.334, 13.671], [4.862, 1.635, 12.42], [8.518, 6.846, 12.408], [8.926, 6.031, 8.16], [8.643, 1.626, 9.097], [3.774, 10.405, 6.875], [3.636, 2.638, 12.444], [2.547, 6.43, 13.923], [4.245, 7.67, 8.106], [7.83, 5.786, 5.794], [5.289, 8.569, 10.408], [1.404, 4.589, 6.658], [5.726, 7.373, 12.767], [2.01, 8.548, 12.18], [8.938, 6.659, 6.649], [8.978, 0.225, 6.877], [0.208, 1.562, 12.973], [2.813, 1.052, 8.956], [10.252, 5.795, 10.708], [1.941, 2.055, 9.856], [2.676, 2.383, 13.757], [3.738, 5.408, 11.361], [3.393, 6.445, 12.546], [8.029, 9.513, 7.435], [3.75, 1.9, 19.826], [9.654, 1.53, 24.187], [4.406, 9.363, 23.086], [0.907, 7.924, 24.61], [6.155, 1.528, 24.187], [7.604, 8.401, 19.383], [9.654, 6.779, 24.186], [5.754, 7.309, 19.763], [2.656, 8.246, 22.793], [7.904, 9.366, 23.089], [2.656, 6.776, 24.183], [8.087, 6.824, 20.55], [0.902, 5.483, 24.552], [0.905, 4.112, 23.084], [9.608, 5.472, 20.386], [7.9, 5.486, 24.559], [0.919, 8.266, 19.162], [0.805, 6.776, 20.566], [7.906, 2.678, 24.613], [2.669, 4.118, 19.028], [6.155, 2.998, 22.797], [9.962, 6.612, 18.509], [7.906, 7.927, 24.613], [4.404, 7.924, 24.612], [7.904, 4.116, 23.087], [7.626, 5.227, 18.506], [4.462, 8.649, 18.97], [9.623, 0.251, 20.459], [7.901, 9.709, 20.957], [2.655, 2.996, 22.792], [4.403, 2.675, 24.611], [3.531, 6.192, 17.139], [7.9, 0.237, 24.561], [9.643, 0.277, 22.602], [2.558, 9.663, 18.911], [3.541, 6.304, 15.154], [0.908, 2.674, 24.611], [2.651, 0.272, 22.601], [2.552, 5.548, 20.507], [6.152, 3.233, 19.271], [4.27, 9.665, 20.906], [1.08, 2.919, 19.169], [7.411, 2.114, 16.708], [1.374, 1.451, 17.777], [0.93, 9.499, 20.887], [0.906, 9.362, 23.085], [9.654, 8.251, 22.798], [6.15, 0.276, 22.601], [0.902, 0.234, 24.554], [4.405, 4.114, 23.084], [2.652, 5.522, 22.6], [6.154, 9.712, 18.664], [1.678, 5.355, 16.95], [6.155, 6.776, 24.186], [6.149, 5.525, 22.6], [6.352, 5.382, 20.236], [1.066, 9.018, 17.02], [8.559, 1.577, 19.467], [4.406, 0.233, 24.557], [9.588, 9.235, 19.078], [6.156, 8.249, 22.798], [0.957, 4.27, 20.939], [9.643, 5.526, 22.6], [8.032, 3.165, 18.185], [2.654, 0.376, 20.528], [9.655, 3.0, 22.798], [2.655, 1.527, 24.184], [0.361, 4.901, 15.658], [4.405, 5.482, 24.556], [4.403, 7.945, 17.157], [7.959, 4.289, 20.988], [9.754, 6.676, 15.877], [9.909, 3.874, 18.956], [0.977, 9.789, 12.249], [7.974, 3.381, 14.465], [6.176, 1.032, 20.377], [7.275, 7.152, 13.648], [0.849, 1.506, 20.523], [1.902, 0.064, 16.811], [4.444, 4.744, 20.906], [7.756, 7.625, 17.43], [8.983, 4.457, 16.589], [1.753, 7.89, 13.683], [3.499, 0.033, 16.514], [4.396, 2.581, 17.288], [7.744, 8.498, 14.548], [10.221, 8.828, 14.796], [1.232, 0.504, 15.156], [1.585, 7.67, 10.898], [4.822, 5.063, 18.162], [8.946, 4.233, 12.522], [6.164, 0.213, 15.854], [8.762, 6.264, 17.291], [4.435, 3.328, 18.683]]}, "structure_after_r2SCAN": {"cell_angstrom": [10.5, 10.5, 30.0], "elements": "Si O O O O O O Si O Si O O Si O Si Si O O O O O O O Si O Si Si Si O Si O O Si O Si O O O Si Si O O O O O O Si Si O O O O O O Si Si O O O O O Si Si O O O O Si O Si O Si O Hf Hf O Hf Hf Hf O O Hf Hf O O Hf Hf O Hf O O O O O O O Hf O Hf Hf O O O Hf O O O O O O Hf O O Hf O O O Hf O O O Hf O O O Hf O Hf O O O O O O O Hf Hf O Hf Hf O O O O O O Sr Sr V O V O O O O O O O Sr O O O O Sr V V", "tags": "0001010101010001011001101010100111000001011010011110001100101100101111101222212122212212112121222111122122112211111112222221122111212121122121111111111111111111111111", "positions_angstrom": [[4.192, 7.309, 6.509], [10.113, 2.678, 7.185], [5.676, 0.878, 5.387], [4.255, 4.271, 12.185], [7.445, 2.252, 6.892], [3.194, 7.195, 18.728], [2.158, 2.069, 6.663], [5.024, 8.786, 12.034], [2.629, 6.923, 6.281], [1.335, 1.932, 14.182], [1.363, 6.406, 8.609], [2.279, 5.214, 10.657], [7.486, 5.762, 8.843], [6.693, 7.176, 8.73], [5.198, 10.013, 6.206], [8.208, 0.357, 10.02], [8.448, 8.192, 6.642], [7.742, 5.304, 10.371], [7.242, 6.162, 14.671], [10.499, 6.681, 6.242], [5.989, 3.708, 5.519], [0.666, 2.99, 15.166], [3.473, 9.287, 12.127], [3.377, 1.341, 7.459], [0.686, 1.245, 10.346], [1.363, 6.176, 6.982], [0.134, 0.62, 11.711], [5.959, 2.256, 6.269], [5.814, 10.002, 12.722], [1.162, 3.162, 7.345], [6.44, 9.789, 7.227], [1.601, 5.345, 13.637], [1.188, 6.321, 10.197], [9.167, 0.114, 11.316], [8.837, 1.728, 7.489], [5.156, 6.067, 6.149], [8.263, 9.516, 9.045], [6.666, 4.734, 7.889], [5.213, 7.354, 9.347], [8.882, 5.599, 11.549], [4.788, 8.552, 5.603], [2.77, 2.5, 11.128], [4.77, 5.964, 10.092], [4.737, 2.256, 7.369], [6.821, 0.786, 10.734], [1.644, 3.34, 8.9], [6.424, 5.077, 6.295], [6.352, 0.967, 12.292], [7.295, 1.432, 13.477], [5.027, 1.89, 12.303], [8.441, 7.031, 12.297], [8.926, 6.031, 8.16], [8.643, 1.626, 9.097], [3.774, 10.405, 6.875], [3.711, 2.754, 12.376], [2.726, 6.482, 13.691], [4.245, 7.67, 8.106], [7.83, 5.786, 5.794], [5.251, 8.532, 10.448], [1.404, 4.589, 6.658], [5.721, 7.584, 12.892], [2.008, 8.63, 12.12], [8.938, 6.659, 6.649], [8.978, 0.225, 6.877], [0.292, 1.648, 12.949], [2.813, 1.052, 8.956], [10.24, 5.924, 10.713], [1.967, 2.071, 9.852], [2.814, 2.422, 13.686], [3.749, 5.474, 11.239], [3.522, 6.679, 12.285], [8.029, 9.513, 7.435], [4.066, 2.107, 19.423], [10.031, 1.701, 23.756], [4.783, 9.534, 22.655], [1.284, 8.095, 24.18], [6.532, 1.699, 23.757], [7.964, 8.548, 19.007], [10.031, 6.95, 23.755], [6.11, 7.46, 19.382], [3.033, 8.418, 22.363], [8.281, 9.537, 22.658], [3.033, 6.947, 23.752], [8.443, 6.984, 20.18], [1.279, 5.655, 24.122], [1.282, 4.284, 22.654], [9.951, 5.623, 19.94], [8.277, 5.657, 24.128], [1.253, 8.393, 18.754], [1.133, 6.899, 20.15], [8.283, 2.849, 24.182], [3.015, 4.353, 18.526], [6.532, 3.17, 22.367], [10.24, 6.775, 18.093], [8.283, 8.099, 24.183], [4.782, 8.096, 24.181], [8.281, 4.287, 22.656], [7.958, 5.411, 18.149], [4.823, 8.769, 18.552], [10.003, 0.415, 20.038], [8.265, 9.883, 20.538], [3.032, 3.167, 22.361], [4.78, 2.846, 24.181], [3.76, 6.274, 16.806], [8.277, 0.408, 24.131], [10.02, 0.448, 22.171], [2.924, 9.824, 18.476], [3.813, 6.299, 14.831], [1.285, 2.846, 24.18], [3.028, 0.443, 22.17], [2.896, 5.698, 20.097], [6.5, 3.397, 18.895], [4.629, 9.841, 20.468], [1.46, 3.089, 18.732], [7.675, 2.21, 16.429], [1.81, 1.519, 17.464], [1.31, 9.659, 20.462], [1.283, 9.534, 22.654], [10.031, 8.422, 22.367], [6.527, 0.447, 22.171], [1.279, 0.405, 24.124], [4.782, 4.285, 22.654], [3.029, 5.693, 22.169], [6.501, 9.844, 18.239], [1.842, 5.567, 16.529], [6.532, 6.947, 23.756], [6.526, 5.696, 22.169], [6.702, 5.544, 19.863], [1.455, 9.002, 16.712], [8.932, 1.74, 19.082], [4.783, 0.404, 24.126], [9.936, 9.401, 18.666], [6.533, 8.42, 22.367], [1.336, 4.403, 20.502], [10.02, 5.697, 22.17], [8.367, 3.313, 17.815], [3.006, 0.549, 20.097], [10.032, 3.172, 22.367], [3.032, 1.698, 23.754], [0.533, 4.975, 15.262], [4.782, 5.654, 24.125], [4.689, 8.011, 16.768], [8.331, 4.43, 20.563], [9.966, 6.781, 15.459], [10.289, 4.029, 18.5], [0.9, 9.803, 12.275], [7.662, 3.64, 14.34], [6.526, 1.172, 19.931], [7.332, 7.418, 13.621], [1.213, 1.68, 20.1], [2.319, 0.086, 16.571], [4.789, 4.881, 20.482], [8.069, 7.836, 17.044], [9.144, 4.599, 16.196], [1.839, 7.897, 13.599], [3.88, 0.128, 16.131], [4.752, 2.757, 16.886], [7.884, 8.813, 14.405], [10.377, 9.041, 14.705], [1.457, 0.509, 14.996], [1.587, 7.784, 10.818], [5.196, 5.226, 17.743], [9.021, 4.487, 12.65], [6.485, 0.161, 15.561], [9.001, 6.426, 16.891], [4.799, 3.515, 18.277]]}, "run_times": ["melt and quench of 2 cells with the learned potential PET-MAD, 64 runs (166 atoms): 2,007 to 5,670 s each on 4 vCPUs (AMD EPYC, Intel Xeon).", "r²SCAN relaxation, 128 runs (166 atoms): 115 to 1,144 s each on 16 vCPUs (AMD EPYC, Intel Xeon).", "HSE06 single point, 4 runs (166 atoms): 723 to 1,045 s each on 16 vCPUs (AMD EPYC, Intel Xeon)."]}